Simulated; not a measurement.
{"film": "amorphous In–Ga–Zn oxide (In:Ga:Zn = 10:1:1)", "defect": "an oxygen vacancy", "method": "Plane-wave PAW DFT in VASP 6.6.1, with the potentials In_d, Ga_d_GW, Zn, O and H, at 450 eV, in a periodic amorphous cell of about 72 metal atoms, made self-consistent at the one k-point (¼, ¼, ¼). Each run begins with a rough one in PBEsol, which in a charged cell gives a BRMIX warning, as it starts from neutral atoms. Every run is a single point at a structure that r²SCAN relaxed in our DFT code, in a cell that a learned potential had quenched. A defect's structure is a minimum from a search about one site. It needn't be the lowest there, nor its charge the stable one. The cell has one defect for about 100 O, and a uniform background cancels any charge. Its O are matched to the perfect film's by the least movement, which also names any vacant site, and a distance from the defect is from the nearest of that site and its H. The O K edge is the absorption of X-rays by one O's 1s electron, in the dipole approximation, as the mean of three polarisations. The cell is made self-consistent, without spin, with a whole 1s electron or half of one taken from that O and from the cell, in the meta-GGA r²SCAN or LAK. With that density held, the empty levels are found at four special k-points. A line's energy is its level, plus the cost in total energy of the whole hole in the same functional, plus one constant for each method, which puts crystalline ZnO's highest peak at 537.6 eV, the median of seven published spectra, which span 1.1 eV. Lines are Gaussians, 1 eV wide at half height, and there are no vibrations or excitations of a second electron. Everything is for 528 to 548 eV. The edge is where the cross-section first reaches 0.25 Mb, the mean energy is weighted by it, and a peak is a maximum that stands out by 3% of the highest. An initial-state shift is the depth of r²SCAN's 1s level with no hole, less the mean in the perfect cell. For that, the levels of the half of the atoms that lie furthest from the defect are aligned with the perfect cell's. The O is the hydroxyl's, or at a vacancy the one within 4 Å whose level the vacancy changes most, up or down. It's compared with the O at the same site of the perfect film. A film's spectrum would be the mean over all its O. In, Ga and Zn count as bonded to O within 2.65, 2.35 and 2.5 Å, and to H within 2.45, 2.2 and 2.25, and H to O within 1.3.", "film's_making": "The film is modelled by 7 cubic, periodic and stoichiometric cells of 177 atoms, with no surface and no hydrogen of their own. A learned potential cooled each from a melt, at 30 K/ps from 1,900 to 700 K, at no pressure. Most compositions were cooled more slowly, but those like this one then tend to crystallise. 1 more of this film's cells was dropped for beginning to crystallise. r²SCAN relaxed the cells to zero pressure, though a cube keeps a shear stress of about 1 GPa, and aged them: it put a vacancy (neutral, and +2) or a proton at each O, or a hydride beside each metal atom, relaxed, undid that and relaxed again, and kept any form that was over 0.04 eV lower with no O–O or metal–metal bond. A wider search can still find lower ones. A sputtered or ALD film isn't made so, and its structure may differ.", "known_errors": "At three sites in r²SCAN with a whole hole, a 3×3×3 mesh in place of the four k-points changed the cross-section by 1% on average, and moved the edge and peaks by at most 0.1 eV, though a faint peak can come or go. No larger cell was tried, and no second code has repeated a spectrum.", "lab_check": "Six measured peaks of crystalline β-Ga₂O₃, In₂O₃ and Mg(OH)₂ were compared with our nearest ones. On the scale that we had fixed beforehand, from the highest peaks of ZnO and MgO, r²SCAN's with a whole hole were 1.0 eV off on average, or 30% of the peaks' spacing, which misses our bar of 15%. That matched different peaks of MgO, so after seeing the spectra we set the scale here on ZnO alone. On it the miss is 0.5 eV (15%) with a whole hole in either functional, which is no fresh test. Half a hole does as well on the oxides, but gives no separate first peak in the hydroxide. The heights weren't checked, and we found no measured spectrum of a film like these or of a defect.", "series": "O K edges: oxygen vacancies in amorphous In–Ga–Zn oxide (In:Ga:Zn = 10:1:1)", "cell": {"name": "cell 6, site 79", "atoms_with_no_defect": "In60 Ga6 Zn6 O105", "side_Å": 13.31, "film's_density_g/cm³": 6.57}, "charge": "0", "metals_about_the_vacant_site_in_the_perfect_film": "In4", "atoms_within_4_Å_of_the_defect_or_described_below,_by_their_numbers_in_this_cell,_xyz_in_Å": "the vacant site: 0.00 0.00 0.00; In 1: -0.51 -0.83 -1.54; In 26: 1.96 0.44 0.05; O 143: -0.69 1.60 1.68; In 21: -1.01 2.19 -0.28; In 46: -0.44 -0.33 2.64; O 173: 1.64 -0.37 2.18; O 112: 1.09 2.46 -0.78; O 155: -2.50 -1.40 -0.86; O 125: 2.50 -2.03 -0.47; O 95: -1.41 1.89 -2.37; O 93: -0.01 -3.43 0.31; O 167: -2.62 -0.45 2.22; O 89: 2.76 2.06 1.28; O 172: -0.51 -2.88 -2.24; O 86: -0.63 -0.62 -3.72; O 136: 3.63 0.20 -1.25; O 154: 1.67 1.08 -3.39; In 47: -3.89 -0.41 0.52; O 166: -3.65 1.51 -0.16", "about_this_form": ["In r²SCAN this form's highest filled level lies 0.3 to 0.7 eV under the conduction edge. ", "The perfect film here is a lower form of the cell, to which the search for this defect led."], "O": "atom 143", "is": "the most changed O within 4 Å", "neighbours_(and_how_many_O_each_metal_has)": "In at 2.07 Å (4 O), In at 2.14 Å (5 O), In at 2.17 Å (5 O)", "from_the_defect_Å": 2.42, "in_the_perfect_film": "In at 2.07 Å (5 O), In at 2.07 Å (5 O), In at 2.15 Å (6 O)", "moved_from_there_Å": 0.28, "initial-state_shift_in_r²SCAN_eV": 0.28, "of_which_the_change_from_the_perfect_film_eV": 0.39, "absorption_in_the_perfect_film": {"cross-section_in_Mb_at_every_0.5_eV_from_528_eV": {"r²SCAN, whole hole": "0.00 0.00 0.00 0.00 0.01 0.05 0.17 0.40 0.73 0.95 0.97 0.85 0.61 0.49 0.52 0.57 0.61 0.60 0.53 0.51 0.55 0.63 0.68 0.69 0.64 0.58 0.53 0.47 0.44 0.41 0.38 0.33 0.31 0.34 0.34 0.32 0.30 0.31 0.33 0.35 0.39", "r²SCAN, half a hole": "0.00 0.00 0.00 0.01 0.04 0.11 0.23 0.43 0.70 0.93 1.08 0.99 0.71 0.58 0.67 0.71 0.72 0.67 0.62 0.60 0.64 0.71 0.78 0.84 0.83 0.74 0.65 0.60 0.56 0.52 0.44 0.39 0.39 0.40 0.37 0.35 0.34 0.35 0.37 0.40 0.43", "LAK, whole hole": "0.00 0.00 0.00 0.00 0.01 0.06 0.20 0.45 0.77 0.93 0.94 0.80 0.59 0.51 0.52 0.53 0.58 0.57 0.52 0.51 0.53 0.59 0.63 0.65 0.61 0.55 0.51 0.47 0.44 0.40 0.36 0.33 0.32 0.34 0.34 0.31 0.30 0.30 0.33 0.35 0.40"}, "peaks_in_eV_(and_Mb)": {"r²SCAN, whole hole": "532.8 (0.98), 536.1 (0.61), 539.3 (0.69), 544.7 (0.34)", "r²SCAN, half a hole": "533.1 (1.09), 535.8 (0.72), 539.7 (0.84)", "LAK, whole hole": "532.7 (0.95), 536.2 (0.59), 539.5 (0.65)"}, "edge_eV": {"r²SCAN, whole hole": 531.2, "r²SCAN, half a hole": 531.07, "LAK, whole hole": 531.13}, "mean_energy_eV": {"r²SCAN, whole hole": 538.28, "r²SCAN, half a hole": 538.35, "LAK, whole hole": 538.25}}, "absorption_with_the_defect": {"cross-section_in_Mb_at_every_0.5_eV_from_528_eV": {"r²SCAN, whole hole": "0.00 0.00 0.00 0.00 0.02 0.11 0.38 0.67 0.81 0.91 0.87 0.71 0.61 0.58 0.53 0.45 0.48 0.58 0.60 0.56 0.60 0.59 0.57 0.60 0.62 0.60 0.58 0.50 0.44 0.38 0.33 0.32 0.32 0.31 0.31 0.30 0.29 0.28 0.29 0.32 0.35", "r²SCAN, half a hole": "0.00 0.00 0.00 0.02 0.07 0.21 0.47 0.71 0.85 0.94 0.98 0.87 0.73 0.72 0.65 0.55 0.60 0.69 0.68 0.69 0.70 0.66 0.68 0.75 0.78 0.78 0.69 0.61 0.53 0.45 0.41 0.40 0.38 0.36 0.35 0.33 0.31 0.31 0.33 0.37 0.39", "LAK, whole hole": "0.00 0.00 0.00 0.00 0.02 0.14 0.42 0.68 0.82 0.91 0.80 0.65 0.59 0.57 0.50 0.43 0.48 0.57 0.58 0.56 0.59 0.57 0.54 0.57 0.59 0.58 0.57 0.49 0.43 0.37 0.32 0.32 0.32 0.31 0.30 0.30 0.29 0.29 0.30 0.33 0.36"}, "peaks_in_eV_(and_Mb)": {"r²SCAN, whole hole": "532.6 (0.92), 536.8 (0.61), 538.2 (0.60), 539.9 (0.62)", "r²SCAN, half a hole": "532.9 (0.98), 537.8 (0.70), 540.2 (0.80)", "LAK, whole hole": "532.5 (0.91), 536.8 (0.59), 538.1 (0.59), 539.9 (0.59)"}, "edge_eV": {"r²SCAN, whole hole": 530.8, "r²SCAN, half a hole": 530.58, "LAK, whole hole": 530.72}, "mean_energy_eV": {"r²SCAN, whole hole": 538.01, "r²SCAN, half a hole": 538.01, "LAK, whole hole": 538.01}}, "change_from_the_perfect_film_eV": {"edge": {"r²SCAN, whole hole": -0.4, "r²SCAN, half a hole": -0.49, "LAK, whole hole": -0.4}, "mean energy": {"r²SCAN, whole hole": -0.26, "r²SCAN, half a hole": -0.34, "LAK, whole hole": -0.24}}, "run_times": ["r²SCAN ground state, with core levels and field gradients, in VASP, 2 runs (176 to 177 atoms): 452 to 460 s each on 16 vCPUs (AMD EPYC).", "r²SCAN single point with a core hole, and its absorption at that density, in VASP, 2 runs (176 to 177 atoms): 2,509 to 2,992 s each on 16 vCPUs (AMD EPYC, Intel Xeon).", "r²SCAN single point with half a core hole, and its absorption at that density, in VASP, 2 runs (176 to 177 atoms): 2,064 to 3,844 s each on 16 vCPUs (AMD EPYC, Intel Xeon).", "LAK single point with a core hole, and its absorption at that density, in VASP, 2 runs (176 to 177 atoms): 2,519 to 3,594 s each on 16 vCPUs (AMD EPYC).", "LAK ground state, with core levels and field gradients, in VASP, 2 runs (176 to 177 atoms): 1,058 to 1,097 s each on 16 vCPUs (AMD EPYC)."]}